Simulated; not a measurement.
{"formula": "La4MgGa3", "space_group": "P4/mmm", "property": "optical response and colour of a metal", "method": {"name": "r²SCAN", "program": "dft", "known_error": "In our tests on 21 metals, its reflectance near 633 nm missed the measured one by 4 percentage points in the median, but by 19 to 28 in copper, TiN and AuAl₂, and in an earlier test by 38 in VN."}, "notes": ["The spectrum is that of independent particles, without local fields or spin–orbit coupling. The free electrons' damping isn't calculated, but taken as 0.1 eV. The transitions between bands are smeared by 0.1 eV, and their lifetimes, which would smooth peaks and dips, are left out.", "A reflectance is a flat surface's at normal incidence, and the colour is that of its mirror reflection in daylight. They and ε are means over polarisations. The film is free-standing and has that mean ε, and the sunlight is AM1.5G. The sphere is far smaller than the wavelength, and a value for a range is a mean over photon energy. The dip is the lowest clear local minimum from 390 to 750 nm, and its place is only rough.", "r²SCAN misplaces the f levels of La, so the transitions from or to them are unreliable.", "The lowest plasmon is taken as the first energy at which ε₁ rises through zero with an ε₂ under 2, or under 5 if that zero is sharp. The strongest peak of energy loss can lie far higher. Over 8 eV ε₁ often grazes zero, so the plasmon can be many eV wide, and another zero could have counted. Its energy hasn't been tested against measurement."], "structure": {"cell": {"a": 5.378, "c": 7.68}, "sites": [["La", "4i", 0, 0.5, 0.2599], ["Mg", "1a", 0, 0, 0], ["Ga", "1b", 0, 0, 0.5], ["Ga", "1c", 0.5, 0.5, 0], ["Ga", "1d", 0.5, 0.5, 0.5]], "relaxed_in": "r²SCAN", "starting_structure": "a calculated one from the Alexandria database"}, "values": {"unscreened_plasma_energy_of_free_electrons_eV": 2.38, "least_unscreened_plasma_energy_over_polarisations_eV": 2.19, "polarisation_of_plasmon_and_onset": "along c", "lowest_plasmon_eV": 11.93, "interband_onset_eV": null, "reflectance_percent": {"450 nm": 62, "550 nm": 59, "633 nm": 58, "650 nm": 58}, "permittivity_at_633_nm": {"ε1": -2.2, "ε2": 23}, "dip_in_reflectance": {"wavelength_nm": 610, "reflectance_percent": 57}, "interband_ε2": {"0.5 eV": 43, "0.75 eV": 37, "1 eV": 50, "1.25 eV": 43, "1.5 eV": 32, "2 eV": 23, "3 eV": 11, "5 eV": 6.0}, "plasmonic_quality_−ε1/ε2_at_633_nm": 0.1, "colour_CIELAB": {"L*": 81, "a*": -1, "b*": -3, "C*": 3}, "sunlight_absorbed_by_an_opaque_piece_percent": 39, "daylight_through_a_10_nm_film_percent": 19, "width_of_hyperbolic_range_eV": 0.0, "absorption_of_a_small_sphere_in_water_um2_per_um3": {"400 to 700 nm": 15, "700 to 1350 nm": 4.1}, "mean_interband_ε2_from_800_to_2500_nm": 42}, "ground_state": {"method": "r²SCAN", "program": "dft", "energy_above_hull_meV_per_atom": 79, "magnetic_order": "none"}, "notes_on_the_results": {"notes": ["The free electrons' plasma energy is 2.38 eV (2.2 across c and 2.7 along c). The plasmon is given for light polarised along c, where the crystal conducts best. That polarisation's ε₁ first rises through zero at 0.48 eV, but with an ε₂ of 33 that is too damped to count as a plasmon. The lowest zero that is sharp, or has little loss, is the plasmon at 11.93 eV.", "Up to 8 eV, the mean ε₂ of the transitions between bands has a local peak of 50 at 1.0 eV. For light polarised along c, the ε₂ of the transitions between bands is already over 1 at 0.3 eV, the lowest energy that is looked at, so no onset is given. A clear window, in which it stays under 1 just above the plasmon, is looked for only where the plasmon lies under 5 eV.", "The absorption of a small sphere of it in water has no strong, clear peak between 0.5 and 5 eV, but rises to 84 μm² per μm³ by 5 eV. The sphere's plasmon needs ε₁ near −3.5 and a small ε₂.", "From 0.3 eV, the lowest energy that is looked at, to 0.48 eV, ε₁ is negative for one polarisation and positive for another, and that is the widest of several such stretches. But to count as hyperbolic it has to be larger in size than ε₂ in both, and no such range is 0.05 eV wide. Within that stretch it comes nearest at 0.42 eV, where ε is 21 + 55i across c and −15 + 38i along c."]}, "run_times": {"this_property": ["r²SCAN single point with independent-particle optics (8 atoms, 256 k-points, 157 bands, k·p interpolation between the k-points): 1.9 min on 4 vCPUs (AMD EPYC)."]}}